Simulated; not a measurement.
{"formula": "C9H6O3OsTe", "space_group": "P2_1/c", "property": "relaxed structure and formation energy", "method": {"name": "r²SCAN+rVV10", "program": "dft", "known_error": "On molecular and organic crystals with hydrogen in our tests, none with a Hubbard U, it put 14 formation energies 0.1 eV per atom below their measured enthalpies, and made volumes 5% too small, on average. Its competing phases and elements may have used any of our builds. Put on one zero, their energies agreed within 0.13 meV per atom in nine of ten, but about one magnetic run in fifty ended in another state."}, "notes": ["The values with spin–orbit coupling rest on a further run, with no atom moved. All the others leave it out.", "The hull is built from a list of measured and predicted phases of these elements, in the same method. Most of those were relaxed by a learned potential and then loosely by DFT, which in a few left the potential's cell as it was.", "In our tests the cohesive energies of 22 transition metals missed by 0.4 eV per atom on average, and a compound carries its elements' errors in proportion.", "The formation energy leaves out zero-point energy, which matters with so much hydrogen.", "The cohesive energy is relative to free atoms, and not to free molecules.", "An organic compound can lie far above the hull and still keep, since its bonds change only over high barriers.", "The groups are judged by their atoms' distances, and leave out bonds to metals.", "A label such as H1 counts that element's sites, in the structure's order.", "Our list of phases has no other structure of this formula, so none was compared.", "In a crystal of molecules, the gap in r²SCAN+rVV10 was typically 35 to 45% narrower than by G₀W₀ in our tests.", "With spin–orbit coupling a gap in r²SCAN+rVV10 is usually too narrow, so it needn't be nearer the real one than the gap without."], "caution": "Some of these results are doubtful; see the notes after them.", "structure": {"cell": {"a": 9.084, "b": 6.095, "c": 20.46, "beta": 114.65}, "sites": [["Os", "4e", 0.0847, 0.0239, 0.422], ["H", "4e", 0.0669, 0.7041, 0.1097], ["H", "4e", 0.2056, 0.4971, 0.7367], ["H", "4e", 0.2647, 0.6398, 0.2958], ["H", "4e", 0.3014, 0.6967, 0.1414], ["H", "4e", 0.4229, 0.2845, 0.2703], ["H", "4e", 0.4614, 0.0522, 0.1141], ["C", "4e", 0.0113, 0.5983, 0.8289], ["C", "4e", 0.2062, 0.2453, 0.4022], ["C", "4e", 0.2679, 0.6718, 0.9726], ["C", "4e", 0.3262, 0.5332, 0.7769], ["C", "4e", 0.3629, 0.1316, 0.6225], ["C", "4e", 0.3592, 0.7375, 0.81], ["C", "4e", 0.3962, 0.5747, 0.1545], ["C", "4e", 0.4478, 0.1238, 0.2954], ["C", "4e", 0.4857, 0.2126, 0.1393], ["O", "4e", 0.0351, 0.168, 0.7284], ["O", "4e", 0.2735, 0.115, 0.8889], ["O", "4e", 0.3809, 0.7254, 0.5039], ["Te", "4e", 0.1278, 0.2356, 0.5479]], "relaxed_in": "r²SCAN+rVV10", "before_relaxation": {"source": "a measured one from the Crystallography Open Database", "space_group": "P2_1/c", "cell": {"a": 9.369, "b": 6.266, "c": 21.132, "beta": 115.87}, "sites": [["Os", "4e", 0.0791, 0.0262, 0.425], ["H", "4e", 0.062, 0.705, 0.107], ["H", "4e", 0.2315, 0.5206, 0.7503], ["H", "4e", 0.2923, 0.6552, 0.309], ["H", "4e", 0.3143, 0.6596, 0.1464], ["H", "4e", 0.428, 0.2315, 0.2746], ["H", "4e", 0.4507, 0.0823, 0.1105], ["C", "4e", 0.0044, 0.596, 0.8333], ["C", "4e", 0.1998, 0.2382, 0.4058], ["C", "4e", 0.2587, 0.6682, 0.9735], ["C", "4e", 0.3349, 0.5496, 0.7831], ["C", "4e", 0.3569, 0.1377, 0.6206], ["C", "4e", 0.3715, 0.7437, 0.818], ["C", "4e", 0.3934, 0.5582, 0.1553], ["C", "4e", 0.4529, 0.1002, 0.2974], ["C", "4e", 0.475, 0.2126, 0.134], ["O", "4e", 0.0426, 0.1627, 0.7221], ["O", "4e", 0.2664, 0.1293, 0.8925], ["O", "4e", 0.3669, 0.7267, 0.5026], ["Te", "4e", 0.1227, 0.2292, 0.5465]]}}, "values": {"formation_energy_eV_per_atom": -0.229, "energy_above_hull_meV_per_atom": 263, "cohesive_energy_eV_per_atom": 5.38, "band_gap_eV": 3.0, "gap_is_direct": false, "least_direct_gap_eV": 3.04, "density_g_per_cm3": 3.1, "volume_Å3_per_atom": 12.87, "magnetic_order": "none", "formation_energy_with_spin_orbit_eV_per_atom": -0.225, "band_gap_with_spin_orbit_eV": 2.87, "least_direct_gap_with_spin_orbit_eV": 2.92, "covalent_groups_of_non_metals_per_formula_unit": {"C6H5Te": 1, "CO": 3}, "dimensions_of_bonding": 0, "is_polar": false, "nearest_neighbours_Å": {"H–C": 1.08, "C–O": 1.14, "C–C": 1.39, "Os–H": 1.67, "C–Te": 2.14}, "neighbours": {"Os": "1 H at 1.67 Å, 3 C (2 at 1.89 and 1 at 1.96 Å) and 2 Te at 2.76 Å [OsHC₃Te₂ octahedron, angles 80 to 99°]", "H1": "1 Os at 1.67 Å", "H2, H3, H4, H5 and H6": "1 C at 1.08 Å", "C1, C2 and C3": "1 O at 1.14 to 1.15 Å and 1 Os at 1.89 to 1.96 Å (O–C–Os 176 to 178°)", "C4, C6, C7, C8 and C9": "1 H at 1.08 Å and 2 C at 1.39 Å (C–C–C 120°)", "C5": "2 C at 1.39 Å (120° apart) and 1 Te at 2.14 Å", "O1, O2 and O3": "1 C at 1.14 to 1.15 Å", "Te": "1 C at 2.14 Å and 2 Os at 2.76 Å"}, "shortest_distances_of_other_pairs_Å": {"Os–O": 3.04}, "lowest_mixture_of_other_formulas": [{"formula": "H2O", "space_group": "R-3", "share_of_atoms": 0.45, "formation_energy_eV_per_atom": -1.067, "structure_is_from": "the Materials Project"}, {"formula": "C", "share_of_atoms": 0.45}, {"formula": "OsTe2", "space_group": "Pnnm", "share_of_atoms": 0.075, "formation_energy_eV_per_atom": -0.153, "structure_is_by_analogy": true}, {"formula": "Os", "share_of_atoms": 0.025}], "energy_above_that_mixture_meV_per_atom": 263}, "measured": ["Measured at an unlisted temperature: a = 9.369 Å, b = 6.266 Å, c = 21.132 Å and β = 115.87° (Zhang and Leong, Journal of the Chemical Society, Dalton Transactions, 2000; COD 7009267). The relaxed volume is 7.8% smaller. In the measured cell, the relaxed fractional coordinates put every atom but H within 0.18 Å of its measured place, and every H within 0.35 Å. A measured place of H is often rough, above all where it was found with X-rays, which hardly see H and put it too near the atom that it is bonded to."], "notes_on_the_results": {"notes": ["DFT reaches this structure both by itself and after a learned potential has taken the relaxation's first steps. No distortion of lower symmetry was looked for, except any that an order of spins or orbitals brings, so the crystal may be unstable against one.", "Its volume ends 8% smaller than in the measured structure from which it began. The calculation leaves out thermal and zero-point expansion.", "The strongest bonds, judged by their lengths, form separate Os₂H₁₂C₁₈O₆Te₂ groups, and the shortest contact between those is H–O at 2.43 Å. Between atoms other than H it is O–O at 2.98 Å.", "The formation energy is relative to hcp Os, H₂ molecules, graphite, O₂ molecules and trigonal Te.", "The OsTe₂ in the mixture lies 3 meV per atom below a measured form, which is in space group Pa-3 (COD 8104490).", "No moments survive from a start with parallel spins.", "The band gap is indirect, from the zone-boundary point k = (0.5, 0, 0) to a point near k = (0, 0.33, 0). The least direct gap lies at Γ. Here k is in the reciprocal axes of the conventional cell.", "Its band edges weren't searched for again with spin–orbit coupling, so its gap with that may be too wide."]}, "run_times": {"relaxation_and_ground_state": ["The learned potential PET-MAD, first guess at the structure, which DFT may not use (80 atoms): 57 s on 4 vCPUs (AMD EPYC).", "r²SCAN+rVV10 single point, 3 runs (80 atoms, 8 k-points): from 10 s to 34 s (spin-polarised) on 16 vCPUs (Intel Xeon), summing to 78 s.", "r²SCAN+rVV10 relaxation, 5 runs (80 atoms): from 11 s (8 k-points, 5 steps) to 46 s (8 k-points, 9 steps) on 16 vCPUs, summing to 2.5 min.", "r²SCAN+rVV10 single point with band energies, 2 runs (80 atoms, 12 k-points): 30 s (bands at 30 k-points) and 65 s (bands at 46 k-points) on 16 vCPUs (Intel Xeon).", "r²SCAN+rVV10+SOC single point with band energies (80 atoms, 8 k-points, bands at 13 k-points): 83 s on 16 vCPUs (Intel Xeon).", "Together these used 1.9 vCPU-hours."]}}